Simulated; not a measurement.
{"formula": "SrCr3(BO3)4", "space_group": "R32", "property": "Bader charges", "method": {"name": "r²SCAN+U (U = 1 eV on Cr), with Bader's analysis of the density", "program": "our DFT code", "known_error": "In our tests on over 100 crystals, our DFT code's and VASP's mean charges of an element differed by 0.01 e in the median, and by about 0.3 e at most, in perchlorates, where our DFT code's match a calculation with all the electrons."}, "notes": ["Sites are numbered by element in the order of the structure's list, and are given only where an element's atoms differ by 0.05 e or more.", "A Bader charge is not an oxidation state: in a salt it's usually smaller, and in an alloy it also counts how the atoms share the space.", "Our own script averages the atoms' charges, and gives any maximum of the density on a bond between two like atoms of a non-metal or metalloid to those atoms.", "Electrons between the atoms, as in an electride, count as an atom's unless the density has a maximum there.", "The remaining notes are on the crystal's structure and ground state.", "r²SCAN+U can choose the wrong magnetic order, or give one to a crystal that really has none."], "caution": "The crystal's structure or ground state is in some doubt; see the notes after the results.", "structure": {"cell": {"a": 9.523, "c": 7.535}, "sites": [["Sr", "3a", 0, 0, 0], ["Cr", "9d", 0.5546, 0, 0], ["B", "3b", 0, 0, 0.5], ["B", "9e", 0.4413, 0, 0.5], ["O", "9e", 0.5878, 0, 0.5], ["O", "9e", 0.8543, 0, 0.5], ["O", "18f", 0.0295, 0.2196, 0.1978]], "relaxed_in": "r²SCAN+U (U = 1 eV on Cr)", "starting_structure": "a calculated one from the Alexandria database"}, "values": {"mean_charges_e": {"Sr": 1.66, "Cr": 2.02, "B": 2.42, "O": -1.45}, "charges_of_unlike_sites_e": {"O1": -1.46, "O2": -1.41, "O3": -1.47}, "mean_basin_volumes_Å3": {"Sr": 15.3, "Cr": 7.5, "B": 1.5, "O": 12.8}}, "ground_state": {"method": "r²SCAN+U", "program": "our DFT code", "energy_above_hull_meV_per_atom": 56, "magnetic_order": "ferromagnetic"}, "notes_on_the_results": {"notes": ["The remaining notes are on the crystal's structure and ground state.", "The ground state's Fermi level lies about 0.3 eV below a gap of about 2.6 eV, with 1 hole between them for every 20 atoms. A functional without exact exchange, or a high symmetry, can spread out a carrier that the real crystal traps.", "The crystal comes out as a metal with its U, which suits insulators: a U favours moments, and an order of charges or orbitals that would open a gap can be missed."]}, "run_times": {"this_property": ["Our DFT code, r²SCAN+U single point with Bader charges (20 atoms, 8×8×8 k-mesh, spin-polarised): 73 s on 16 vCPUs (AMD EPYC)."]}}